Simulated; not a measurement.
{"formula": "Zn2As2O7", "space_group": "C2/c", "property": "point defect", "of": {"defect": "As vacancy", "site": ["As", "8f", 0.0984, 0.0017, 0.3135]}, "method": {"name": "HSE06 supercell at one k-point, with the atoms held where r²SCAN left them after a search in PBEsol, and corrected for its size", "program": "VASP 6.6.1, with our DFT code for the band gap and the permittivities, and pydefect 0.10.1 for the correction"}, "notes": ["Each charge's spin was chosen at a k-point that splits degenerate levels, and in PBEsol unless another came close there, so a higher one may be the true one. Only the nearest neighbours are listed, so longer bonds may be left out.", "The remaining notes are on the crystal's structure and ground state.", "The gap in r²SCAN is typically 20 to 30% too narrow, by our tests."], "caution": "Some of these results are doubtful; see the notes after them.", "structure": {"cell": {"a": 20.171, "b": 8.422, "c": 9.659, "beta": 100.04}, "sites": [["Zn", "8f", 0.0158, 0.1853, 0.0377], ["Zn", "8f", 0.164, 0.3152, 0.1651], ["Zn", "8f", 0.1845, 0.3136, 0.7078], ["As", "8f", 0.0684, 0.4832, 0.8679], ["As", "8f", 0.0984, 0.0017, 0.3135], ["As", "8f", 0.2408, 0.0186, 0.539], ["O", "4e", 0, 0.5942, 0.25], ["O", "8f", 0.0315, 0.0123, 0.8956], ["O", "8f", 0.0517, 0.3473, 0.4411], ["O", "8f", 0.0861, 0.3337, 0.984], ["O", "8f", 0.0925, 0.1597, 0.2056], ["O", "8f", 0.1159, 0.1611, 0.7331], ["O", "8f", 0.1306, 0.4986, 0.7728], ["O", "8f", 0.1603, 0.0617, 0.4535], ["O", "8f", 0.2071, 0.4916, 0.5785], ["O", "8f", 0.2372, 0.1544, 0.1243], ["O", "8f", 0.2443, 0.3263, 0.3517]], "relaxed_in": "r²SCAN", "starting_structure": "a measured one from the Crystallography Open Database"}, "values": {"host_band_gap_eV": 4.19, "stable_charges": null, "transition_levels": [{"charges": "+3/+2", "above_valence_band_eV": 0.01, "below_conduction_band_eV": 4.18}, {"charges": "+2/+1", "above_valence_band_eV": 1.25, "below_conduction_band_eV": 2.94}, {"charges": "+1/-1", "above_valence_band_eV": 1.91, "below_conduction_band_eV": 2.29}, {"charges": "-1/-2", "above_valence_band_eV": 3.02, "below_conduction_band_eV": 1.17}, {"charges": "-2/-4", "above_valence_band_eV": null, "below_conduction_band_eV": null}]}, "ground_state": {"method": "r²SCAN", "program": "our DFT code", "energy_above_hull_meV_per_atom": 0, "magnetic_order": "none"}, "notes_on_the_results": {"notes": ["Charges from +3 to −5 were calculated, in a supercell of 66 atoms whose images lie 8.4 Å apart. There, at one mean-value k-point, away from Γ, VASP relaxed 74 defect structures with PBEsol, and then, with r²SCAN, the best at each charge that the defect held. A relaxation stops, often at its first step in the second functional, once it is predicted to gain under 4 meV more in the first or 8 meV in the second, and that gain is counted. One that runs out of steps may have up to 50 meV left. The size correction (after Kumagai and Oba) uses a static permittivity of 8.3 to 11.3 by axis. Of two sites it is on the one that is lowest at a charge of −5, by 0.30 eV in PBEsol. Its other charges were started only there, and on another site its levels may differ.", "VASP then ran HSE06 on nine of the defect's structures and on the perfect cell, with the atoms held. Those are the states that were stable in r²SCAN or might become so, and the hybrid hasn't tested any other charge. The valence-band top is the perfect cell's highest level, moved by r²SCAN's step from its k-point to the true top, and the gap of 4.2 eV is HSE06's by our DFT code.", "The study in r²SCAN has these doubts. The closed shell at a charge of −3 came out unstable beside a stable open one, from whose structure it wasn't started. So a lower form or spin of it may have been missed, and its energy and levels aren't settled. With the Fermi level at the conduction-band bottom, Zn on As's site and a distant vacancy of Zn together cost 3.0 eV less, so there this vacancy may turn into such a pair. The closed shell at a charge of −5 didn't come out stable, but may be, since in r²SCAN the size correction and the valence-band top's move to HSE06's come to over two thirds of its level's height. The hybrid ran only on its structures, so a level beside a charge of −3 isn't settled here either.", "As the Fermi level rises through the gap, the defect's charge seems to go from +3 to +2, then +1, then −1, then −2, then −4. (+3/+2) lies 0.01 eV above the valence-band top and 4.18 eV below the conduction-band bottom. (+2/+1) lies 1.25 eV above the valence-band top and 2.94 eV below the conduction-band bottom. (+1/−1) lies 1.91 eV above the valence-band top and 2.29 eV below the conduction-band bottom. It takes more than one electron at once (negative U), and there the charge 0 lies 0.53 eV higher. (−1/−2) lies 3.02 eV above the valence-band top and 1.17 eV below the conduction-band bottom. (−2/−4) isn't settled, and came out 3.74 eV above the valence-band top and 0.45 eV below the conduction-band bottom. It takes more than one electron at once (negative U), and there the charge −3 lies 0.28 eV higher.", "Counting from the valence-band top, the study from r²SCAN's energies, in the same gap, has (+3/+2) at 0.53 eV; (+2/+1) at 1.48 eV; (+1/−1) at 1.75 eV; (−1/−2) at 2.98 eV; (−2/−4) at 3.60 eV. Not all of that study's levels are settled.", "At a charge of −4, with one unpaired electron and 95% of the atoms' spin on one O, one O atom nearby moves 1.3 Å away from the site, and then has 1 As at 1.84 Å and 2 Zn at 2.00 Å, while one other O atom moves 0.8 Å away from the site. At a charge of −2, with one unpaired electron and 97% of the atoms' spin on two O, one O atom nearby moves 1.4 Å, and then has 1 O at 1.33 Å, while 2 other O atoms move 0.7 Å. At a charge of −1, with two unpaired electrons and 94% of the atoms' spin on two O, one O atom nearby moves 1.6 Å, and then has 1 O at 1.24 Å. At a charge of +1, one O atom nearby moves 1.6 Å, into the empty site, and then has 2 O at 1.40 to 1.47 Å, while one other O atom moves 1.4 Å towards the site, and 4 atoms have between them formed 3 O–O bonds of 1.40 to 1.47 Å. At a charge of +2, with one unpaired electron and 82% of the atoms' spin on two O, one O atom nearby moves 1.7 Å, into the empty site, and then has 1 O at 1.34 Å, while one other O atom moves 1.4 Å towards the site, and 4 atoms have between them formed 2 O–O bonds of 1.24 to 1.34 Å.", "At a charge of −1, HSE06 leaves a force of 1.9 eV/Å, net of any in the perfect cell, on an atom, so that state might gain up to some tenths of an eV by relaxing.", "At a charge of +3, −3 and −4 at least one starting structure didn't settle, or rearranged the whole cell, and is left out. It didn't settle on every site, so a lower one may have been missed. At a charge of −3 or above, the vacancy's holes can bond the anions around it in many ways. So further starting structures brought those anions together, or moved one towards the empty site. The most promising new structures, if any, were also relaxed in r²SCAN, and count where it finds them clearly lower. A still lower one isn't ruled out. That near the valence-band top, and at so high a charge, (+3/+2) may not lie in the gap at all, given the error of the correction for the cell's size.", "In the study in r²SCAN, the last hole at a charge of +3 is bound hardly more deeply, if at all, than one that traps itself in the perfect crystal, which gains 0.50 eV with its self-interaction avoided. So it may belong or pass to the host, and that charge may not be stable. HSE06 often makes so wide a gap too narrow, by a few tenths of an eV or, in the widest, by over 2 eV, so levels may lie further from one edge or both than is given, and one just inside the true gap may be missed."], "on_the_method": {"known_error": "This sort of defect wasn't checked systematically, but donors' levels deeper than 0.1 eV were 0.3 eV from measured ones on average, and anion vacancies' 0.5 eV."}}, "run_times": {"this_property": ["Our DFT code, r²SCAN single point (66 atoms, 15 k-points): 12 s on 16 vCPUs (AMD EPYC).", "Our DFT code, HSE06 single point with band energies (66 atoms, 9 k-points, bands at 1 k-point): 3.9 min on 32 vCPUs (AMD EPYC).", "Our DFT code, r²SCAN single point with band energies (66 atoms, 30 k-points, bands at 4 k-points): 25 s on 16 vCPUs (AMD EPYC).", "Our DFT code, r²SCAN DFPT Γ-point phonons, permittivity and Born charges with their ground state (66 atoms, 30 k-points, further k-points of its own for the field's response): 12 min on 16 vCPUs (AMD EPYC).", "pydefect, finite-size charge corrections, 92 runs: 2 to 4 s each on 4 vCPUs (AMD EPYC), summing to 3.8 min.", "Its runs, timed or not, include those on the perfect crystal, and the semilocal search for the defect's structures."]}}